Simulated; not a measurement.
{"formula": "Ti3TeO8", "space_group": "P1", "property": "refractive index and optical absorption", "method": {"name": "r²SCAN by independent particles, moved to HSE06's gap, without excitons, local fields, phonons or spin–orbit coupling", "program": "dft", "known_error": "In our tests on 54 crystals with direct gaps over 1.2 eV, it missed the refractive index measured below the gap by 3% on average, while Abbe numbers were about a quarter too high, and absorption near the edge was often only half the measured."}, "notes": ["If p, d or f levels of Te form a band edge, spin–orbit coupling mixes them, which can brighten a weak or forbidden transition, though not one that parity forbids, and can shrink the spread between polarisations.", "The onsets share the error of HSE06's gap. In our tests on 35 oxides of early transition metals to which it gave over 4 eV, HSE06's gap was always wider than the measured one, mostly an edge of absorption, by 1.0 eV on average.", "Coordinates of k are in the reciprocal axes of the conventional cell.", "The remaining notes are on the crystal's structure and ground state.", "In a wide-gap oxide of Ti, V, Nb, Ta, Mo or W, the gap in r²SCAN is typically 0 to 15% below the measured edge of absorption, by our tests."], "structure": {"cell": {"a": 5.385, "b": 5.452, "c": 7.682, "alpha": 84.19, "beta": 85.38, "gamma": 76.59}, "sites": [["Ti", "1a", 0, 0, 0], ["Ti", "1a", 0.1795, 0.4974, 0.7524], ["Ti", "1a", 0.4777, 1.0038, 0.2561], ["Te", "1a", 0.7536, 0.4003, 0.4919], ["O", "1a", 0.0982, 0.1935, 0.8117], ["O", "1a", 0.0973, 0.678, 0.9435], ["O", "1a", 0.1498, 0.0395, 0.1947], ["O", "1a", 0.5214, 0.4858, 0.6837], ["O", "1a", 0.4903, 0.2165, 0.4125], ["O", "1a", 0.6211, 0.6725, 0.3305], ["O", "1a", 0.6591, 0.0794, 0.0567], ["O", "1a", 0.971, 0.624, 0.5826]], "relaxed_in": "r²SCAN", "starting_structure": "a calculated one from the Alexandria database"}, "values": {"refractive_index_at_long_wavelengths": 1.86, "electronic_permittivity": 3.45, "refractive_index_at_589_nm": 1.9, "refractive_index_at_589_nm_by_polarisation": {"at 45° from b": 1.82, "at 42° from c": 1.88, "at 48° from a": 2.01}, "birefringence_at_long_wavelengths": 0.169, "birefringence_at_589_nm": 0.19, "abbe_number": 25, "onset_of_direct_absorption_at_1_per_μm_eV": 4.83, "onset_above_band_gap_eV": 0.1, "onset_of_direct_absorption_at_10_per_μm_eV": 4.9, "direct_absorption_at_589_nm_per_μm": 0, "efficiency_of_an_ideal_solar_cell_0.5_μm_thick_by_direct_absorption_percent": 0.0}, "ground_state": {"method": "r²SCAN", "program": "dft", "energy_above_hull_meV_per_atom": 137, "magnetic_order": "none"}, "notes_on_the_results": {"notes": ["Every transition is moved up by 1.02 eV, which makes the least direct gap 4.83 eV, as in HSE06. The band gap in HSE06 is 4.74 eV, and without phonons nothing is absorbed between the two.", "The transition across r²SCAN's least direct gap, at a point near k = (0.23, 0.35, 0.13), is weak: its Kane energy 2|p|²/m is 0.43 eV, as a mean over polarisations. The first transition at that point whose mean Kane energy is 1 eV or more lies 1.63 eV higher. But absorption is strong just above that gap, so the transition across the least direct gap doesn't describe the edge.", "Some polarisation reaches 1 per μm at 4.83 eV, and at 4.93 eV all of them do, a spread of 0.10 eV. The first polarisation lies at 11° from c and the last at 45° from b, 89° apart.", "Up to 12 eV, the mean ε₂, smoothed by 0.1 eV, has peaks of 1.8 at 5.0 eV, 4.7 at 6.0 eV and 5.0 at 8.4 eV."]}, "run_times": {"this_property": ["HSE06 single point with band energies (12 atoms, 24 k-points, bands at 6 k-points): 19 s on 16 vCPUs (AMD EPYC).", "r²SCAN single point with independent-particle optics (12 atoms, 80 k-points, 109 bands, k·p interpolation between the k-points): 89 s on 4 vCPUs (AMD EPYC).", "r²SCAN single point with independent-particle optics (12 atoms, 80 k-points, 1 k-point for the optics, 39 empty bands): 48 s on 4 vCPUs (AMD EPYC).", "Together these used 14 vCPU-minutes."]}}